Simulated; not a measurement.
{"formula": "LaWO4Cl", "space_group": "Pnma", "property": "phonon spectrum", "method": {"name": "harmonic phonons by finite displacements in r²SCAN", "program": "Our DFT code for the forces and phonopy 4.13 for the interpolation, with our own scripts for the force constants and sums", "known_error": "In our tests of r²SCAN, 11 of 136 crystals with a measured structure had an imaginary mode, and in 7 crystals whose lowest mode was at 20i to 73i cm⁻¹, VASP's lay within 9 cm⁻¹ of it."}, "notes": ["The force constants are from frozen waves at 8 distinct wavevectors, on a superlattice that is at least 8 Å across.", "The LO–TO splitting is from Born charges and ε∞ found by perturbation theory in our DFT code with r²SCAN.", "The zone's boundary is listed only where a wave doubles the cell.", "The dispersion's lines are in the reciprocal axes of the conventional cell, and run from Γ up to the wave that doubles the primitive cell. A point with * is interpolated, which is least sure for the lowest branches, and can make a real mode imaginary. At ζ = 0 the longitudinal modes have their shift for that direction. On a superlattice under 10 Å across, a low mode with * can be off by half or more, as one was in our test of HfVGe.", "A negative frequency is an imaginary one.", "Wavevectors q are in the reciprocal axes of the conventional cell.", "The values leave out spin–orbit coupling.", "The remaining notes are on the crystal's structure and ground state.", "A real form can lie above another if it is made at high pressure or temperature. DFT can also misrank two forms, as r²SCAN puts rutile above anatase, and hcp Co above bcc.", "In a wide-gap oxide of Ti, V, Nb, Ta, Mo or W, the gap in r²SCAN is typically 0 to 15% below the measured edge of absorption, by our tests."], "caution": "Some of these results are doubtful; see the notes after them.", "structure": {"cell": {"a": 19.218, "b": 5.809, "c": 4.014}, "sites": [["La", "4c", 0.1025, 0.25, 0.2472], ["W", "4c", 0.3193, 0.25, 0.1816], ["O", "4c", 0.2285, 0.25, 0.257], ["O", "4c", 0.3233, 0.25, 0.7399], ["O", "8d", 0.1341, 0.0176, 0.7516], ["Cl", "4c", 0.4845, 0.25, 0.7523]], "relaxed_in": "r²SCAN", "starting_structure": "a calculated one from the Materials Project"}, "values": {"has_imaginary_modes": true, "most_imaginary_frequency_cm-1": -67, "most_imaginary_at": "q = (0, 0, 1/2)", "highest_frequency_cm-1": 1002, "optical_frequencies_at_gamma_cm-1": [9, 32, 40, 42, 46, 60, 60, 61, 64, 84, 85, 93, 94, 100, 102, 102, 107, 112, 114, 115, 126, 126, 133, 135, 140, 145, 151, 153, 155, 168, 168, 188, 194, 197, 200, 201, 245, 245, 247, 253, 255, 264, 264, 274, 280, 297, 297, 310, 310, 334, 334, 362, 364, 364, 364, 368, 368, 369, 375, 376, 376, 381, 381, 382, 382, 711, 712, 712, 713, 782, 783, 783, 784, 799, 800, 865, 898, 931, 933, 939, 985], "frequencies_at_zone_boundary_cm-1": {"q = (0, 0, 1/2)": [-67, -67, -67, -67, 77, 77, 89, 89, 115, 115, 119, 119, 119, 119, 125, 125, 127, 127, 128, 128, 140, 140, 147, 147, 151, 151, 156, 156, 156, 156, 157, 157, 161, 161, 167, 167, 180, 180, 181, 181, 187, 187, 193, 193, 198, 198, 207, 207, 281, 281, 281, 281, 309, 309, 311, 311, 368, 368, 369, 369, 448, 448, 448, 448, 449, 449, 451, 451, 723, 723, 723, 723, 784, 784, 786, 786, 854, 854, 854, 854, 1001, 1001, 1001, 1001], "q = (1/2, 0, 1/2)": [-67, -67, -67, -67, 83, 83, 83, 83, 116, 116, 118, 118, 121, 121, 123, 123, 127, 127, 128, 128, 142, 142, 147, 147, 151, 151, 155, 155, 156, 156, 157, 157, 162, 162, 167, 167, 180, 180, 181, 181, 187, 187, 193, 193, 199, 199, 206, 206, 281, 281, 281, 281, 310, 310, 310, 310, 368, 368, 369, 369, 448, 448, 448, 448, 449, 449, 451, 451, 723, 723, 723, 723, 784, 784, 786, 786, 854, 854, 854, 854, 1001, 1001, 1001, 1001], "q = (1/2, 0, 0)": [6, 6, 19, 19, 40, 40, 41, 41, 55, 55, 60, 60, 85, 85, 93, 93, 101, 101, 107, 107, 113, 113, 120, 120, 134, 134, 135, 135, 154, 154, 160, 160, 171, 171, 193, 193, 198, 198, 243, 243, 245, 245, 254, 254, 264, 264, 281, 281, 297, 297, 310, 310, 334, 334, 364, 364, 364, 364, 369, 369, 375, 375, 376, 376, 381, 381, 382, 382, 711, 711, 712, 712, 782, 782, 784, 784, 800, 800, 899, 899, 932, 932, 985, 985], "q = (0, 1/2, 1/2)": [29, 29, 33, 33, 63, 63, 65, 65, 94, 94, 99, 99, 103, 103, 106, 106, 122, 122, 124, 124, 134, 134, 139, 139, 160, 160, 163, 163, 165, 165, 173, 173, 175, 175, 180, 180, 195, 195, 197, 197, 202, 202, 212, 212, 227, 227, 229, 229, 273, 273, 274, 274, 279, 279, 280, 280, 343, 343, 343, 343, 424, 424, 424, 424, 474, 474, 475, 475, 759, 759, 760, 760, 768, 768, 769, 769, 849, 849, 849, 849, 999, 999, 999, 999], "q = (1/2, 1/2, 1/2)": [31, 31, 31, 31, 64, 64, 64, 64, 99, 99, 99, 99, 102, 102, 102, 102, 123, 123, 123, 123, 137, 137, 137, 137, 164, 164, 164, 164, 169, 169, 169, 169, 176, 176, 176, 176, 195, 195, 195, 195, 208, 208, 208, 208, 228, 228, 228, 228, 273, 273, 273, 273, 280, 280, 280, 280, 343, 343, 343, 343, 424, 424, 424, 424, 475, 475, 475, 475, 760, 760, 760, 760, 768, 768, 768, 768, 849, 849, 849, 849, 999, 999, 999, 999], "q = (0, 1/2, 0)": [49, 49, 63, 63, 77, 77, 79, 79, 83, 83, 91, 91, 93, 93, 96, 96, 114, 114, 117, 117, 128, 128, 128, 128, 141, 141, 141, 141, 155, 155, 156, 156, 180, 180, 185, 185, 198, 198, 204, 204, 253, 253, 254, 254, 270, 270, 272, 272, 300, 300, 301, 301, 350, 350, 351, 351, 358, 358, 359, 359, 375, 375, 376, 376, 377, 377, 378, 378, 758, 758, 758, 758, 783, 783, 786, 786, 853, 853, 858, 858, 929, 929, 934, 934], "q = (1/2, 1/2, 0)": [55, 55, 55, 55, 78, 78, 78, 78, 90, 90, 90, 90, 93, 93, 93, 93, 115, 115, 115, 115, 126, 126, 126, 126, 141, 141, 141, 141, 156, 156, 156, 156, 182, 182, 182, 182, 201, 201, 201, 201, 254, 254, 254, 254, 271, 271, 271, 271, 301, 301, 301, 301, 350, 350, 350, 350, 359, 359, 359, 359, 376, 376, 376, 376, 378, 378, 378, 378, 758, 758, 758, 758, 784, 784, 784, 784, 855, 855, 855, 855, 932, 932, 932, 932]}, "dispersion_cm-1": {"(ζ, 0, 0)": {"ζ = 0": [0, 0, 0, 9, 32, 41, 42, 46, 60, 60, 61, 64, 84, 85, 93, 94, 100, 102, 102, 107, 112, 114, 115, 126, 126, 133, 135, 145, 151, 153, 155, 168, 168, 174, 188, 194, 197, 201, 241, 245, 245, 247, 253, 255, 264, 264, 280, 282, 297, 297, 310, 311, 334, 334, 364, 364, 364, 364, 368, 369, 375, 376, 376, 376, 381, 381, 382, 382, 711, 712, 712, 713, 782, 783, 783, 784, 799, 800, 898, 900, 931, 933, 985, 985], "ζ = 1/4*": [3, 8, 10, 21, 28, 41, 42, 49, 57, 59, 60, 61, 84, 85, 93, 94, 101, 102, 105, 107, 113, 114, 117, 124, 128, 133, 134, 142, 153, 154, 154, 166, 169, 173, 190, 195, 196, 200, 242, 244, 245, 246, 254, 255, 264, 264, 280, 282, 297, 297, 310, 310, 334, 334, 364, 364, 364, 364, 369, 369, 375, 376, 376, 376, 381, 381, 382, 382, 711, 712, 712, 713, 782, 782, 783, 784, 799, 800, 899, 900, 931, 932, 985, 985], "ζ = 1/2": [6, 6, 19, 19, 40, 40, 41, 41, 55, 55, 60, 60, 85, 85, 93, 93, 101, 101, 107, 107, 113, 113, 120, 120, 134, 134, 135, 135, 154, 154, 160, 160, 171, 171, 193, 193, 198, 198, 243, 243, 245, 245, 254, 254, 264, 264, 281, 281, 297, 297, 310, 310, 334, 334, 364, 364, 364, 364, 369, 369, 375, 375, 376, 376, 381, 381, 382, 382, 711, 711, 712, 712, 782, 782, 784, 784, 800, 800, 899, 899, 932, 932, 985, 985]}, "(0, ζ, 0)": {"ζ = 0": [0, 0, 0, 9, 32, 41, 42, 46, 60, 61, 64, 69, 84, 93, 94, 100, 102, 102, 107, 112, 114, 115, 126, 126, 133, 135, 140, 145, 151, 153, 155, 168, 168, 171, 188, 195, 197, 200, 201, 245, 247, 249, 253, 255, 264, 264, 274, 280, 297, 297, 310, 310, 334, 338, 362, 364, 364, 364, 368, 368, 369, 375, 376, 380, 381, 381, 382, 382, 711, 712, 713, 782, 783, 783, 784, 799, 800, 836, 865, 898, 931, 933, 939, 985], "ζ = 1/12*": [-2, 15, 19, 21, 35, 44, 47, 49, 62, 65, 66, 71, 88, 96, 97, 100, 102, 102, 107, 112, 113, 117, 125, 128, 133, 135, 140, 143, 151, 152, 154, 168, 169, 172, 188, 196, 196, 200, 202, 238, 248, 249, 254, 256, 264, 264, 274, 280, 297, 297, 309, 310, 335, 338, 361, 363, 364, 364, 367, 369, 370, 374, 376, 380, 380, 380, 382, 382, 714, 715, 724, 782, 783, 783, 784, 798, 798, 837, 865, 897, 931, 932, 939, 980], "ζ = 1/4*": [18, 43, 50, 52, 52, 54, 62, 70, 73, 76, 83, 92, 92, 99, 100, 105, 105, 105, 105, 108, 112, 122, 131, 133, 135, 135, 141, 147, 149, 150, 150, 170, 170, 171, 185, 195, 195, 203, 205, 214, 247, 248, 256, 258, 266, 267, 274, 278, 298, 298, 306, 306, 340, 340, 357, 359, 361, 362, 365, 367, 374, 374, 375, 377, 377, 378, 381, 381, 727, 730, 773, 782, 784, 785, 787, 788, 796, 844, 864, 885, 929, 929, 935, 957], "ζ = 1/2": [49, 49, 63, 63, 77, 77, 79, 79, 83, 83, 91, 91, 93, 93, 96, 96, 114, 114, 117, 117, 128, 128, 128, 128, 141, 141, 141, 141, 155, 155, 156, 156, 180, 180, 185, 185, 198, 198, 204, 204, 253, 253, 254, 254, 270, 270, 272, 272, 300, 300, 301, 301, 350, 350, 351, 351, 358, 358, 359, 359, 375, 375, 376, 376, 377, 377, 378, 378, 758, 758, 758, 758, 783, 783, 786, 786, 853, 853, 858, 858, 929, 929, 934, 934]}, "(0, 0, ζ)": {"ζ = 0": [0, 0, 0, 9, 32, 41, 42, 46, 60, 60, 61, 64, 84, 85, 93, 94, 100, 102, 103, 107, 112, 114, 115, 126, 126, 133, 140, 145, 151, 153, 155, 156, 168, 168, 188, 194, 197, 200, 201, 245, 245, 247, 253, 255, 264, 267, 274, 280, 297, 310, 310, 315, 334, 334, 362, 364, 364, 368, 368, 369, 375, 376, 376, 378, 381, 381, 382, 459, 711, 712, 712, 713, 782, 783, 784, 798, 799, 865, 883, 898, 931, 933, 939, 985], "ζ = 1/4*": [14, 21, 25, 29, 45, 66, 73, 77, 81, 84, 90, 96, 97, 98, 100, 103, 104, 106, 123, 124, 133, 134, 135, 136, 139, 141, 144, 149, 151, 157, 161, 162, 164, 176, 183, 185, 189, 192, 193, 194, 213, 222, 223, 225, 235, 235, 236, 239, 272, 273, 290, 295, 311, 311, 327, 328, 356, 357, 380, 385, 419, 424, 424, 431, 431, 431, 434, 455, 717, 717, 717, 718, 782, 788, 804, 813, 847, 856, 863, 867, 957, 961, 973, 976], "ζ = 1/2": [-67, -67, -67, -67, 77, 77, 89, 89, 115, 115, 119, 119, 119, 119, 125, 125, 127, 127, 128, 128, 140, 140, 147, 147, 151, 151, 156, 156, 156, 156, 157, 157, 161, 161, 167, 167, 180, 180, 181, 181, 187, 187, 193, 193, 198, 198, 207, 207, 281, 281, 281, 281, 309, 309, 311, 311, 368, 368, 369, 369, 448, 448, 448, 448, 449, 449, 451, 451, 723, 723, 723, 723, 784, 784, 786, 786, 854, 854, 854, 854, 1001, 1001, 1001, 1001]}}, "density_of_states": {"bin_width_cm-1": 100, "percent_of_modes": [14, 32, 15, 11, 7, 0, 0, 9, 5, 5, 0], "percent_imaginary": 1.0}, "mean_frequency_cm-1": null, "zero_point_energy_meV_per_atom": null, "vibrational_entropy_J_per_K_mol_atoms": null, "isochoric_heat_capacity_J_per_K_mol_atoms": null}, "ground_state": {"method": "r²SCAN", "program": "our DFT code", "energy_above_hull_meV_per_atom": 11, "magnetic_order": "none"}, "notes_on_the_results": {"notes": ["There are imaginary modes at 2 of the 8 wavevectors that were calculated. The lowest calculated mode is 67i cm⁻¹ at q = (0, 0, 1/2). It has 68% of its kinetic energy on La and 30% on O, and moves the atoms mostly along b. O moves furthest. So the crystal would distort at 0 K, unless zero-point motion prevents it. Heat can make such a structure stable, which harmonic phonons can't show.", "The optical frequencies at Γ are without the shift of the longitudinal modes, which takes none above the highest.", "The sums over the modes don't count as values, since they need every mode to be real. With every imaginary mode, which is 1.0% of all, taken as a real one of the same size, the sums over the zone give a mean frequency of 326 cm⁻¹, a zero-point energy of 60.7 meV per atom, and at 298 K an entropy of 25.6 and a heat capacity of 19.7 J/(K·mol of atoms). The lowest gap in the spectrum runs from 475 to 711 cm⁻¹.", "The remaining notes are on the crystal's structure and ground state.", "The crystal lies 11 meV per atom above another structure of this formula, one built by analogy with a form of LaMoO₄Cl, in space group P2_1/c."]}, "run_times": {"this_property": ["Our DFT code, r²SCAN single point (28 atoms, 48 k-points): 36 s on 4 vCPUs (AMD EPYC).", "Our DFT code, r²SCAN single point, 109 runs: from 16 s (28 atoms, 48 k-points) to 43 s (56 atoms, 24 k-points) on 16 vCPUs (AMD EPYC), summing to 60 min.", "Our DFT code, r²SCAN DFPT permittivity and Born charges with their ground state (28 atoms, 20 k-points, further k-points of its own for the field's response): 52 s on 16 vCPUs (AMD EPYC).", "phonopy, phonon spectrum and thermal properties from given force constants (28 atoms): 7 s on 4 vCPUs (AMD EPYC).", "phonopy, phonon density of states from given force constants (28 atoms): 3 s on 4 vCPUs (AMD EPYC).", "phonopy, phonon dispersion from given force constants (28 atoms): 2 s on 4 vCPUs (AMD EPYC).", "Together these used 16 vCPU-hours."]}}